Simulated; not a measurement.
{"fragment": "SiH2N(CH3)2", "formula": "SiC2H8N", "face": "Mo(111)", "about": "Part of a network of reactions for the thermal atomic layer deposition of Mo on itself. The slab was cut from the crystal at rev-vdW-DF2's lattice (a = 3.149 Å), and is 9.7 Å thick, with its lowest 50% of atoms held. In rev-vdW-DF2 its surface energy is 8% above that of the lowest face that was tried, (110). In rev-vdW-DF2's tests of this slab with Cl, CO and an adatom, a finer k-mesh than the energies' moved an energy of adsorption by up to 0.03 eV (1.5%), a wider cell (where the site was the same) by 0.010 eV (0.6%), and more held layers by 0.06 eV (3.7%), where the percentages are of those energies' mean size.", "method": "Plane-wave PAW DFT. rev-vdW-DF2 made the structures and vibrations, from starts that learned potentials proposed, and r²SCAN+rVV10, optB88-vdW and RPBE are single points on those structures. optB88-vdW is close kin to rev-vdW-DF2, so their agreement shows little, and RPBE has no dispersion, so it binds large fragments too weakly. A star marks what is adsorbed. Each fragment is alone in its cell on a clean face, where a film that grows is crowded and rough. Energies are electronic, with no zero-point energy unless they say so. The slab is Mo84, with its lowest 42 atoms held, in a cell of 1.20 nm² by 27.5 Å, with a dipole correction. Its k-mesh is 2×2 shifted for structures and 3×3 shifted for energies, which are extrapolated from a Gaussian smearing of 0.2 eV. Each energy had a search for lower electronic states. rev-vdW-DF2's also tested for a magnet, and the other methods have spin only where it found one. Free molecules and solids were relaxed in rev-vdW-DF2 too, in cells and meshes of their own, and each method has one cutoff for them and the slab. Atoms count as bonded within 1.22 times the sum of their covalent radii plus 0.1 Å, and hollows of different stacking aren't told apart. Wavenumbers are with the slab held still, so by the reduced mass the stretch of a bond to one of its atoms is too low, by up to about half where that atom is much the lighter.", "search": "The learned potential PET-MAD relaxed 112 starts, which were made by docking it at random sites. It then tried 64 changes to the lowest. Another learned potential relaxed 144 more starts. DFT relaxed 2 of the proposed structures.", "known_errors": ["Against 9 binding energies of H, O and small molecules on Ru, Rh and Ir, derived from measurements, the mean absolute error was 0.33 eV (29% of the mean size) in rev-vdW-DF2, 0.49 (43%) in r²SCAN+rVV10, 0.33 (29%) in optB88-vdW and 0.29 (25%) in RPBE. In rev-vdW-DF2, all of them were too strong. RPBE's error is mostly that of NH₃ and two alkanes, which it binds too weakly or not at all. In rev-vdW-DF2, 7 differences between them of over 0.2 eV (0.61 on average) were 25% off, and 100% had the right sign. So rev-vdW-DF2 missed our pass mark (0.2 eV and 25%, with differences under 50% off and 85% right in sign). Trends between faces are barely tested. No measured case had a halogen, a precursor or a large ligand, or was on Mo or a compound.", "A random 75 early fragments were searched again, about three times as hard and from another seed. In rev-vdW-DF2 that found a state over 0.1 eV lower (3% of a mean formation energy) in 6 of them, by at most 0.8 eV. The larger ones among them had had about 50 to 65 starts on PET-MAD, where later ones have 112."], "first_starts_that_became_something_else_on_PET-MAD": {"SiHN(CH3)2* + H*": 17, "SiN(CH3)2* + 2 H*": 16, "N(CH3)2* + 2 H* + Si*": 1}, "formation_energy_eV": {"reaction": "2 CH4(g) + NH3(g) + SiH4(g) → SiH2N(CH3)2* + 3.5 H2(g)", "rev-vdW-DF2": -1.67, "r²SCAN+rVV10": -1.84, "optB88-vdW": -1.51, "RPBE": -0.09, "range": "1.75 eV, 137% of their mean size (0.33 eV without RPBE)", "signs": "agree"}, "in_rev-vdW-DF2": {"bonded": "N to 1 Mo; Si to 7 Mo; H to 1 Mo (×2)", "bonds_to_the_slab_Å": {"N5–Mo(s)": [2.29], "Si10–Mo(s)": [2.49, 2.66, 2.66, 2.77, 3.02, 3.07, 3.07], "H11–Mo(s)": [1.92], "H12–Mo(s)": [1.92]}, "own_bonds_Å": {"C1–N5": 1.48, "N5–C6": 1.48, "N5–Si10": 1.85, "Si10–H11": 1.66, "Si10–H12": 1.66}, "bader_charge_e": -0.67, "bader_charges_e": {"C1": 0.29, "N5": -1.37, "C6": 0.29, "Si10": 1.26}, "work_function_eV": {"clean": 4.27, "with_it": 3.85}, "d_band_centre_of_the_bonded_atoms_when_clean_eV": -0.17, "largest_move_of_a_slab_atom_Å": 0.14, "wavenumbers_cm-1": "84 115 138 173 203 223 238 271 339 384 415 530 544 573 894 1017 1074 1101 1132 1181 1207 1276 1317 1331 1381 1407 1413 1430 1430 1447 2890 2892 2959 2962 2978 2982", "poses_and_their_eV_above_it_on_the_structures_mesh": [["N to 1 Mo; Si to 7 Mo; H to 1 Mo (×2)", 0.0], ["N to 1 Mo; Si to 3 Mo; H to 1 Mo", 0.85]], "structure_Å": "C1 0.00 0.00 2.87; H2 -0.65 -0.84 3.16; H3 0.84 -0.40 2.28; H4 0.39 0.49 3.78; N5 -0.76 0.97 2.05; C6 -1.83 1.57 2.88; H7 -2.36 2.34 2.30; H8 -2.55 0.80 3.18; H9 -1.39 2.04 3.78; Si10 0.19 2.08 0.91; H11 1.65 1.88 1.68; H12 -0.22 3.49 1.68; Mo(s) -1.55 0.08 0.09; Mo(s) 0.16 2.04 -1.58; Mo(s) 1.86 4.00 -0.71; Mo(s) -2.38 2.52 -0.71; Mo(s) 0.99 -0.41 -0.71; Mo(s) -0.68 4.45 0.08; Mo(s) 2.66 1.57 0.08"}, "run_times": ["a search for a fragment's poses with the learned potential PET-MAD (96 atoms): 471 s on 16 vCPUs (AMD EPYC).", "relaxations with a learned potential, and not DFT (96 atoms): 34 s on one shared H100.", "rev-vdW-DF2 relaxation of a slab, 3 runs (84 to 96 atoms): 71 to 303 s each on 16 vCPUs (AMD EPYC, Intel Xeon).", "rev-vdW-DF2 single point on a slab, with a search for lower electronic states, 3 runs (84 to 96 atoms): 73 to 1,252 s each on 16 vCPUs (AMD EPYC, Intel Xeon).", "r²SCAN+rVV10 single point on a slab, with a search for lower electronic states, 2 runs (84 to 96 atoms): 220 to 257 s each on 16 vCPUs (AMD EPYC).", "optB88-vdW single point on a slab, with a search for lower electronic states, 2 runs (84 to 96 atoms): 70 to 85 s each on 16 vCPUs (AMD EPYC).", "RPBE single point on a slab, with a search for lower electronic states, 2 runs (84 to 96 atoms): 79 to 80 s each on 16 vCPUs (AMD EPYC).", "rev-vdW-DF2 force constants of an adsorbate by finite differences in the DFT code, 2 runs (96 atoms): 1,350 to 1,526 s each on 16 vCPUs (Intel Xeon)."]}